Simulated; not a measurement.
{"formula": "Sc6FeRu5", "space_group": "Immm", "property": "orbital make-up of the electronic states", "method": {"name": "r²SCAN, with Löwdin's projections of the states", "program": "our DFT code", "known_error": "In our tests on 61 crystals, our DFT code and VASP agreed within 0.05 eV on a centre and 1 point on a share nine times in ten, but another choice of orbitals often changes a share by 10 to 60% of itself, and typically moves a centre by 0.1 eV, or by 0.3 for an early metal's d and 0.7 for a metal's p."}, "notes": ["Our DFT code projects the states on free atoms' orbitals, made orthogonal by Löwdin's method, and our own script averages over energy, so counts and shares are approximate.", "A shell's centre is the mean energy of the middle 80% of its filled states, over all its element's atoms, and its marks are the means around their 10% and 90% points. Its count includes its share of the bonds, so a formally empty shell has one too.", "Energies are from the Fermi level, and states are counted down to −12 eV, or −17 for Sc 3d. A shell may have gaps between its marks, so its centre is a mean and needn't be a level. Weight in a distant band can pull a mark far out, and the centre too.", "Densities of states are of both spins, and are converged to about 5%, except beside narrow peaks and in dips. Those at the Fermi level are averaged over about 0.1 eV, so beside a steep edge they take in its tail.", "The rest of the states lies in shells that aren't named, such as most elements' outer s, or in no orbital, as between the atoms. Most metals' empty p shells aren't projected on, so their neighbours' counts and shares take in part of that weight.", "The d shell of Sc is wide enough to take in part of the neighbours' states, so its weight in the filled states and at the Fermi level can be too high.", "The remaining notes are on the crystal's structure and ground state.", "r²SCAN puts the magnetic metals Cr, Fe and Co too low in energy beside many of their compounds, so one that has been made can seem unstable, most of all where that element is among its competing phases.", "r²SCAN can give a metal moments that are too large, or that the real one lacks, and can choose the wrong order."], "values": {"filled_shells": {"Sc 3d": {"electrons_per_atom": 1.8, "centre_eV": -1.84, "lower_mark_eV": -3.3, "upper_mark_eV": -0.4}, "Fe 3d": {"electrons_per_atom": 6.6, "centre_eV": -2.52, "lower_mark_eV": -3.7, "upper_mark_eV": -0.5}, "Ru 4d": {"electrons_per_atom": 7.6, "centre_eV": -1.76, "lower_mark_eV": -3.1, "upper_mark_eV": -0.7}}, "states_at_the_fermi_level_per_eV_per_atom": 0.59, "mean_states_per_eV_per_atom_in_ranges_from_the_fermi_level": {"−1.5 to 0 eV": 1.32, "−0.3 to 0 eV": 0.7, "0 to 0.3 eV": 0.52, "0 to 1.5 eV": 0.44}, "shares_at_the_fermi_level_percent": {"Sc 3d": 39, "Ru 4d": 26, "Fe 3d": 10, "the rest": 25}, "states_at_the_fermi_level_per_eV_per_atom_of_its_element": {"Sc 3d": 0.46, "Fe 3d": 0.68, "Ru 4d": 0.37}}, "structure": {"cell": {"a": 4.488, "b": 6.458, "c": 13.613}, "sites": [["Sc", "4g", 0, 0.26, 0], ["Sc", "8l", 0, 0.245, 0.33], ["Fe", "2b", 0, 0.5, 0.5], ["Ru", "2c", 0.5, 0.5, 0], ["Ru", "4i", 0, 0, 0.1611], ["Ru", "4j", 0.5, 0, 0.3322]], "relaxed_in": "r²SCAN", "starting_structure": "a calculated one from the Alexandria database"}, "ground_state": {"method": "r²SCAN", "program": "our DFT code", "energy_above_hull_meV_per_atom": 33, "magnetic_order": "antiferromagnetic"}, "notes_on_the_results": {"notes": ["Within 1.5 eV of the Fermi level the density of states, per eV and atom and averaged over about 0.1 eV, is highest (1.91) at the lower end of that range. Within 1.5 eV of the Fermi level it is lowest (0.29) at +1.45 eV."]}, "run_times": {"this_property": ["Our DFT code, r²SCAN single point with density of states (24 atoms, 144 k-points, 750-point k-mesh for the density of states, spin-polarised): 2.5 min on 16 vCPUs (AMD EPYC)."]}}